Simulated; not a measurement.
{"series": "A molecule breaks one of a surface atom's bonds (the etchant: HF; the surface: 4H-SiC(0001), with one H on each top Si atom; the site: 1; the bond: to H; the atom's end groups: H; the atom's bonds to the solid: 3)", "what_changes": "the proton's relay", "about": "These values are gathered from the members' own records, and the series may have further members that aren't given here. A pair of members is compared in the methods that have both. The methods disagree on it if two put it in opposite orders, each by more than any stated margin, and it's otherwise too close to tell if one is within that margin. Signs are counted likewise. A percentage is null where the mean size is within the margin. Agreement between methods doesn't show that they're right.", "quantities": [{"quantity": "the barrier from the lowest earlier minimum on the surface to the saddle, in eV", "methods_and_checks": ["Plane-wave PAW DFT on slabs in VASP 6.6.1, with no zero-point terms. A learned potential proposed the structures, r²SCAN+rVV10 converged them, and any other method is a single point on those. Where 17 saddles from the same search were set against experiments, mostly for small molecules on silicon and metals, r²SCAN+rVV10's energy from the gas was off by 0.38 eV on average (70% of their mean size), and too low in 16. Against seven measured activation energies of eliminations from silanes, halodisilanes and germanes in the gas, r²SCAN+rVV10 with zero-point terms was off by 0.18 eV on average (8%), and missed our mark on the changes between like reactions (0.28 eV off, or about 100% of their mean size). On those molecules ωB97M-V (7%) and CCSD(T) (5%) met our marks. The highest step of one atom's removal didn't predict the measured activation energies of eight whole etches of Si and SiO₂, and missed our mark. Three of those, all by halogens or their atoms, had a stage for which no path to a stable product was found, and the other five were off by 0.8 eV on average (about 80%). These checks, and any counts of repeated searches, are from calculations in our DFT code, another code. The quickest 26 of 28 steps that were searched afresh in both codes had the same sort of outcome, though in one a search found only a part of the path. Their r²SCAN+rVV10 barriers and other energies differed by a mean 0.018 eV (under 2%), and by at most 0.05 eV but for two reaction energies (0.13 and 0.28 eV), whose searches probably found different products. The other 2 weren't compared. RPBE has no dispersion term, so can put a state that dispersion binds, as it does a large adsorbed molecule, far too high. The methods' agreement is therefore also counted without it. A value “on a cluster” is a hybrid's on the slab, corrected to the named method on a cluster that is cut from it, and so isn't independent of that hybrid's."], "members": [{"member": "HF", "note": "Its own record lists a doubt.", "r²SCAN+rVV10": 1.49, "CCSD(T) on a cluster": 1.91, "HSE06-D3(BJ)": 1.68, "rev-vdW-DF2": 1.45, "RPBE": 1.86, "ωB97M-V on a cluster": 1.74}, {"member": "H₂O", "note": "Its own record lists a doubt.", "r²SCAN+rVV10": 1.36, "CCSD(T) on a cluster": 1.67, "HSE06-D3(BJ)": 1.51, "rev-vdW-DF2": 1.38, "RPBE": 1.88, "ωB97M-V on a cluster": 1.55}, {"member": "none", "note": "Its own record lists a doubt.", "r²SCAN+rVV10": 1.47, "CCSD(T) on a cluster": 1.76, "HSE06-D3(BJ)": 1.62, "rev-vdW-DF2": 1.42, "RPBE": 1.74, "ωB97M-V on a cluster": 1.62}], "agreement": {"margin": 0.03, "all methods but CCSD(T) on a cluster and RPBE and ωB97M-V on a cluster": {"on_each_member's_sign": {"agree": 3, "disagree": 0}, "on_each_pair's_order": {"agree": 2, "disagree": 0, "too_close_to_tell": 1}}, "all methods": {"on_each_member's_sign": {"agree": 3, "disagree": 0}, "on_each_pair's_order": {"agree": 0, "disagree": 1, "too_close_to_tell": 2}}, "HSE06-D3(BJ) against r²SCAN+rVV10": {"on_each_member's_sign": {"agree": 3, "disagree": 0}, "on_each_pair's_order": {"agree": 2, "disagree": 0, "too_close_to_tell": 1}, "mean_difference": 0.163, "mean_absolute_difference_as_percent_of_the_mean_size": 11.3, "mean_absolute_difference_in_changes_between_members_as_percent_of_their_mean_size": 30.8}, "rev-vdW-DF2 against r²SCAN+rVV10": {"on_each_member's_sign": {"agree": 3, "disagree": 0}, "on_each_pair's_order": {"agree": 2, "disagree": 0, "too_close_to_tell": 1}, "mean_difference": -0.0233, "mean_absolute_difference_as_percent_of_the_mean_size": 2.5, "mean_absolute_difference_in_changes_between_members_as_percent_of_their_mean_size": 53.8}, "CCSD(T) on a cluster against r²SCAN+rVV10": {"on_each_member's_sign": {"agree": 3, "disagree": 0}, "on_each_pair's_order": {"agree": 2, "disagree": 0, "too_close_to_tell": 1}, "mean_difference": 0.34, "mean_absolute_difference_as_percent_of_the_mean_size": 23.6, "mean_absolute_difference_in_changes_between_members_as_percent_of_their_mean_size": 100.0}, "RPBE against r²SCAN+rVV10": {"on_each_member's_sign": {"agree": 3, "disagree": 0}, "on_each_pair's_order": {"agree": 0, "disagree": 1, "too_close_to_tell": 2}, "mean_difference": 0.387, "mean_absolute_difference_as_percent_of_the_mean_size": 26.9, "mean_absolute_difference_in_changes_between_members_as_percent_of_their_mean_size": 192.3}, "ωB97M-V on a cluster against r²SCAN+rVV10": {"on_each_member's_sign": {"agree": 3, "disagree": 0}, "on_each_pair's_order": {"agree": 2, "disagree": 0, "too_close_to_tell": 1}, "mean_difference": 0.197, "mean_absolute_difference_as_percent_of_the_mean_size": 13.7, "mean_absolute_difference_in_changes_between_members_as_percent_of_their_mean_size": 76.9}}}, {"quantity": "the largest rise on the whole way from the reactants to the products, any desorption included, in eV", "methods_and_checks": ["Plane-wave PAW DFT on slabs in VASP 6.6.1, with no zero-point terms. A learned potential proposed the structures, r²SCAN+rVV10 converged them, and any other method is a single point on those. Where 17 saddles from the same search were set against experiments, mostly for small molecules on silicon and metals, r²SCAN+rVV10's energy from the gas was off by 0.38 eV on average (70% of their mean size), and too low in 16. Against seven measured activation energies of eliminations from silanes, halodisilanes and germanes in the gas, r²SCAN+rVV10 with zero-point terms was off by 0.18 eV on average (8%), and missed our mark on the changes between like reactions (0.28 eV off, or about 100% of their mean size). On those molecules ωB97M-V (7%) and CCSD(T) (5%) met our marks. The highest step of one atom's removal didn't predict the measured activation energies of eight whole etches of Si and SiO₂, and missed our mark. Three of those, all by halogens or their atoms, had a stage for which no path to a stable product was found, and the other five were off by 0.8 eV on average (about 80%). These checks, and any counts of repeated searches, are from calculations in our DFT code, another code. The quickest 26 of 28 steps that were searched afresh in both codes had the same sort of outcome, though in one a search found only a part of the path. Their r²SCAN+rVV10 barriers and other energies differed by a mean 0.018 eV (under 2%), and by at most 0.05 eV but for two reaction energies (0.13 and 0.28 eV), whose searches probably found different products. The other 2 weren't compared. RPBE has no dispersion term, so can put a state that dispersion binds, as it does a large adsorbed molecule, far too high. The methods' agreement is therefore also counted without it. A value “on a cluster” is a hybrid's on the slab, corrected to the named method on a cluster that is cut from it, and so isn't independent of that hybrid's."], "members": [{"member": "HF", "note": "Its own record lists a doubt.", "r²SCAN+rVV10": 1.49, "CCSD(T) on a cluster": 1.91, "HSE06-D3(BJ)": 1.68, "rev-vdW-DF2": 1.45, "RPBE": 1.86, "ωB97M-V on a cluster": 1.74}, {"member": "H₂O", "note": "Its own record lists a doubt.", "r²SCAN+rVV10": 1.36, "CCSD(T) on a cluster": 1.67, "HSE06-D3(BJ)": 1.51, "rev-vdW-DF2": 1.38, "RPBE": 1.88, "ωB97M-V on a cluster": 1.55}, {"member": "none", "note": "Its own record lists a doubt.", "r²SCAN+rVV10": 1.47, "CCSD(T) on a cluster": 1.76, "HSE06-D3(BJ)": 1.62, "rev-vdW-DF2": 1.42, "RPBE": 1.74, "ωB97M-V on a cluster": 1.62}], "agreement": {"margin": 0.03, "all methods but CCSD(T) on a cluster and RPBE and ωB97M-V on a cluster": {"on_each_member's_sign": {"agree": 3, "disagree": 0}, "on_each_pair's_order": {"agree": 2, "disagree": 0, "too_close_to_tell": 1}}, "all methods": {"on_each_member's_sign": {"agree": 3, "disagree": 0}, "on_each_pair's_order": {"agree": 0, "disagree": 1, "too_close_to_tell": 2}}, "HSE06-D3(BJ) against r²SCAN+rVV10": {"on_each_member's_sign": {"agree": 3, "disagree": 0}, "on_each_pair's_order": {"agree": 2, "disagree": 0, "too_close_to_tell": 1}, "mean_difference": 0.163, "mean_absolute_difference_as_percent_of_the_mean_size": 11.3, "mean_absolute_difference_in_changes_between_members_as_percent_of_their_mean_size": 30.8}, "rev-vdW-DF2 against r²SCAN+rVV10": {"on_each_member's_sign": {"agree": 3, "disagree": 0}, "on_each_pair's_order": {"agree": 2, "disagree": 0, "too_close_to_tell": 1}, "mean_difference": -0.0233, "mean_absolute_difference_as_percent_of_the_mean_size": 2.5, "mean_absolute_difference_in_changes_between_members_as_percent_of_their_mean_size": 53.8}, "CCSD(T) on a cluster against r²SCAN+rVV10": {"on_each_member's_sign": {"agree": 3, "disagree": 0}, "on_each_pair's_order": {"agree": 2, "disagree": 0, "too_close_to_tell": 1}, "mean_difference": 0.34, "mean_absolute_difference_as_percent_of_the_mean_size": 23.6, "mean_absolute_difference_in_changes_between_members_as_percent_of_their_mean_size": 100.0}, "RPBE against r²SCAN+rVV10": {"on_each_member's_sign": {"agree": 3, "disagree": 0}, "on_each_pair's_order": {"agree": 0, "disagree": 1, "too_close_to_tell": 2}, "mean_difference": 0.387, "mean_absolute_difference_as_percent_of_the_mean_size": 26.9, "mean_absolute_difference_in_changes_between_members_as_percent_of_their_mean_size": 192.3}, "ωB97M-V on a cluster against r²SCAN+rVV10": {"on_each_member's_sign": {"agree": 3, "disagree": 0}, "on_each_pair's_order": {"agree": 2, "disagree": 0, "too_close_to_tell": 1}, "mean_difference": 0.197, "mean_absolute_difference_as_percent_of_the_mean_size": 13.7, "mean_absolute_difference_in_changes_between_members_as_percent_of_their_mean_size": 76.9}}}, {"quantity": "the saddle's energy from the gas, in eV", "methods_and_checks": ["Plane-wave PAW DFT on slabs in VASP 6.6.1, with no zero-point terms. A learned potential proposed the structures, r²SCAN+rVV10 converged them, and any other method is a single point on those. Where 17 saddles from the same search were set against experiments, mostly for small molecules on silicon and metals, r²SCAN+rVV10's energy from the gas was off by 0.38 eV on average (70% of their mean size), and too low in 16. Against seven measured activation energies of eliminations from silanes, halodisilanes and germanes in the gas, r²SCAN+rVV10 with zero-point terms was off by 0.18 eV on average (8%), and missed our mark on the changes between like reactions (0.28 eV off, or about 100% of their mean size). On those molecules ωB97M-V (7%) and CCSD(T) (5%) met our marks. The highest step of one atom's removal didn't predict the measured activation energies of eight whole etches of Si and SiO₂, and missed our mark. Three of those, all by halogens or their atoms, had a stage for which no path to a stable product was found, and the other five were off by 0.8 eV on average (about 80%). These checks, and any counts of repeated searches, are from calculations in our DFT code, another code. The quickest 26 of 28 steps that were searched afresh in both codes had the same sort of outcome, though in one a search found only a part of the path. Their r²SCAN+rVV10 barriers and other energies differed by a mean 0.018 eV (under 2%), and by at most 0.05 eV but for two reaction energies (0.13 and 0.28 eV), whose searches probably found different products. The other 2 weren't compared. RPBE has no dispersion term, so can put a state that dispersion binds, as it does a large adsorbed molecule, far too high. The methods' agreement is therefore also counted without it. A value “on a cluster” is a hybrid's on the slab, corrected to the named method on a cluster that is cut from it, and so isn't independent of that hybrid's."], "members": [{"member": "HF", "note": "Its own record lists a doubt.", "r²SCAN+rVV10": 1.0, "CCSD(T) on a cluster": 1.54, "HSE06-D3(BJ)": 1.23, "rev-vdW-DF2": 1.01, "RPBE": 1.7, "ωB97M-V on a cluster": 1.33}, {"member": "H₂O", "note": "Its own record lists a doubt.", "r²SCAN+rVV10": 0.71, "CCSD(T) on a cluster": 1.1, "HSE06-D3(BJ)": 0.87, "rev-vdW-DF2": 0.77, "RPBE": 1.59, "ωB97M-V on a cluster": 0.95}, {"member": "none", "note": "Its own record lists a doubt.", "r²SCAN+rVV10": 1.35, "CCSD(T) on a cluster": 1.69, "HSE06-D3(BJ)": 1.5, "rev-vdW-DF2": 1.32, "RPBE": 1.75, "ωB97M-V on a cluster": 1.53}], "agreement": {"margin": 0.03, "all methods but CCSD(T) on a cluster and RPBE and ωB97M-V on a cluster": {"on_each_member's_sign": {"agree": 3, "disagree": 0}, "on_each_pair's_order": {"agree": 3, "disagree": 0}}, "all methods": {"on_each_member's_sign": {"agree": 3, "disagree": 0}, "on_each_pair's_order": {"agree": 3, "disagree": 0}}, "HSE06-D3(BJ) against r²SCAN+rVV10": {"on_each_member's_sign": {"agree": 3, "disagree": 0}, "on_each_pair's_order": {"agree": 3, "disagree": 0}, "mean_difference": 0.18, "mean_absolute_difference_as_percent_of_the_mean_size": 17.6, "mean_absolute_difference_in_changes_between_members_as_percent_of_their_mean_size": 12.5}, "rev-vdW-DF2 against r²SCAN+rVV10": {"on_each_member's_sign": {"agree": 3, "disagree": 0}, "on_each_pair's_order": {"agree": 3, "disagree": 0}, "mean_difference": 0.0133, "mean_absolute_difference_as_percent_of_the_mean_size": 3.3, "mean_absolute_difference_in_changes_between_members_as_percent_of_their_mean_size": 14.1}, "CCSD(T) on a cluster against r²SCAN+rVV10": {"on_each_member's_sign": {"agree": 3, "disagree": 0}, "on_each_pair's_order": {"agree": 3, "disagree": 0}, "mean_difference": 0.423, "mean_absolute_difference_as_percent_of_the_mean_size": 41.5, "mean_absolute_difference_in_changes_between_members_as_percent_of_their_mean_size": 31.3}, "RPBE against r²SCAN+rVV10": {"on_each_member's_sign": {"agree": 3, "disagree": 0}, "on_each_pair's_order": {"agree": 3, "disagree": 0}, "mean_difference": 0.66, "mean_absolute_difference_as_percent_of_the_mean_size": 64.7, "mean_absolute_difference_in_changes_between_members_as_percent_of_their_mean_size": 75.0}, "ωB97M-V on a cluster against r²SCAN+rVV10": {"on_each_member's_sign": {"agree": 3, "disagree": 0}, "on_each_pair's_order": {"agree": 3, "disagree": 0}, "mean_difference": 0.25, "mean_absolute_difference_as_percent_of_the_mean_size": 24.5, "mean_absolute_difference_in_changes_between_members_as_percent_of_their_mean_size": 23.4}}}, {"quantity": "the adsorption energy, in eV", "methods_and_checks": ["Plane-wave PAW DFT on slabs in VASP 6.6.1, with no zero-point terms. A learned potential proposed the structures, r²SCAN+rVV10 converged them, and any other method is a single point on those. Where 17 saddles from the same search were set against experiments, mostly for small molecules on silicon and metals, r²SCAN+rVV10's energy from the gas was off by 0.38 eV on average (70% of their mean size), and too low in 16. Against seven measured activation energies of eliminations from silanes, halodisilanes and germanes in the gas, r²SCAN+rVV10 with zero-point terms was off by 0.18 eV on average (8%), and missed our mark on the changes between like reactions (0.28 eV off, or about 100% of their mean size). On those molecules ωB97M-V (7%) and CCSD(T) (5%) met our marks. The highest step of one atom's removal didn't predict the measured activation energies of eight whole etches of Si and SiO₂, and missed our mark. Three of those, all by halogens or their atoms, had a stage for which no path to a stable product was found, and the other five were off by 0.8 eV on average (about 80%). These checks, and any counts of repeated searches, are from calculations in our DFT code, another code. The quickest 26 of 28 steps that were searched afresh in both codes had the same sort of outcome, though in one a search found only a part of the path. Their r²SCAN+rVV10 barriers and other energies differed by a mean 0.018 eV (under 2%), and by at most 0.05 eV but for two reaction energies (0.13 and 0.28 eV), whose searches probably found different products. The other 2 weren't compared. RPBE has no dispersion term, so can put a state that dispersion binds, as it does a large adsorbed molecule, far too high. The methods' agreement is therefore also counted without it. A value “on a cluster” is a hybrid's on the slab, corrected to the named method on a cluster that is cut from it, and so isn't independent of that hybrid's."], "members": [{"member": "HF", "note": "Its own record lists a doubt.", "r²SCAN+rVV10": -0.49, "CCSD(T) on a cluster": -0.37, "HSE06-D3(BJ)": -0.46, "rev-vdW-DF2": -0.44, "RPBE": -0.16, "ωB97M-V on a cluster": -0.41}, {"member": "H₂O", "note": "Its own record lists a doubt.", "r²SCAN+rVV10": -0.66, "CCSD(T) on a cluster": -0.57, "HSE06-D3(BJ)": -0.64, "rev-vdW-DF2": -0.61, "RPBE": -0.28, "ωB97M-V on a cluster": -0.61}, {"member": "none", "note": "Its own record lists a doubt.", "r²SCAN+rVV10": -0.12, "CCSD(T) on a cluster": -0.08, "HSE06-D3(BJ)": -0.12, "rev-vdW-DF2": -0.11, "RPBE": 0.01, "ωB97M-V on a cluster": -0.1}], "agreement": {"margin": 0.03, "all methods but CCSD(T) on a cluster and RPBE and ωB97M-V on a cluster": {"on_each_member's_sign": {"agree": 3, "disagree": 0}, "on_each_pair's_order": {"agree": 3, "disagree": 0}}, "all methods": {"on_each_member's_sign": {"agree": 2, "disagree": 0, "too_close_to_tell": 1}, "on_each_pair's_order": {"agree": 3, "disagree": 0}}, "HSE06-D3(BJ) against r²SCAN+rVV10": {"on_each_member's_sign": {"agree": 3, "disagree": 0}, "on_each_pair's_order": {"agree": 3, "disagree": 0}, "mean_difference": 0.0167, "mean_absolute_difference_as_percent_of_the_mean_size": 3.9, "mean_absolute_difference_in_changes_between_members_as_percent_of_their_mean_size": 5.6}, "rev-vdW-DF2 against r²SCAN+rVV10": {"on_each_member's_sign": {"agree": 3, "disagree": 0}, "on_each_pair's_order": {"agree": 3, "disagree": 0}, "mean_difference": 0.0367, "mean_absolute_difference_as_percent_of_the_mean_size": 8.7, "mean_absolute_difference_in_changes_between_members_as_percent_of_their_mean_size": 7.4}, "CCSD(T) on a cluster against r²SCAN+rVV10": {"on_each_member's_sign": {"agree": 3, "disagree": 0}, "on_each_pair's_order": {"agree": 3, "disagree": 0}, "mean_difference": 0.0833, "mean_absolute_difference_as_percent_of_the_mean_size": 19.7, "mean_absolute_difference_in_changes_between_members_as_percent_of_their_mean_size": 14.8}, "RPBE against r²SCAN+rVV10": {"on_each_member's_sign": {"agree": 2, "disagree": 0, "too_close_to_tell": 1}, "on_each_pair's_order": {"agree": 3, "disagree": 0}, "mean_difference": 0.28, "mean_absolute_difference_as_percent_of_the_mean_size": 66.1, "mean_absolute_difference_in_changes_between_members_as_percent_of_their_mean_size": 46.3}, "ωB97M-V on a cluster against r²SCAN+rVV10": {"on_each_member's_sign": {"agree": 3, "disagree": 0}, "on_each_pair's_order": {"agree": 3, "disagree": 0}, "mean_difference": 0.05, "mean_absolute_difference_as_percent_of_the_mean_size": 11.8, "mean_absolute_difference_in_changes_between_members_as_percent_of_their_mean_size": 11.1}}}, {"quantity": "the reaction energy, in eV", "methods_and_checks": ["Plane-wave PAW DFT on slabs in VASP 6.6.1, with no zero-point terms. A learned potential proposed the structures, r²SCAN+rVV10 converged them, and any other method is a single point on those. Where 17 saddles from the same search were set against experiments, mostly for small molecules on silicon and metals, r²SCAN+rVV10's energy from the gas was off by 0.38 eV on average (70% of their mean size), and too low in 16. Against seven measured activation energies of eliminations from silanes, halodisilanes and germanes in the gas, r²SCAN+rVV10 with zero-point terms was off by 0.18 eV on average (8%), and missed our mark on the changes between like reactions (0.28 eV off, or about 100% of their mean size). On those molecules ωB97M-V (7%) and CCSD(T) (5%) met our marks. The highest step of one atom's removal didn't predict the measured activation energies of eight whole etches of Si and SiO₂, and missed our mark. Three of those, all by halogens or their atoms, had a stage for which no path to a stable product was found, and the other five were off by 0.8 eV on average (about 80%). These checks, and any counts of repeated searches, are from calculations in our DFT code, another code. The quickest 26 of 28 steps that were searched afresh in both codes had the same sort of outcome, though in one a search found only a part of the path. Their r²SCAN+rVV10 barriers and other energies differed by a mean 0.018 eV (under 2%), and by at most 0.05 eV but for two reaction energies (0.13 and 0.28 eV), whose searches probably found different products. The other 2 weren't compared. RPBE has no dispersion term, so can put a state that dispersion binds, as it does a large adsorbed molecule, far too high. The methods' agreement is therefore also counted without it. A value “on a cluster” is a hybrid's on the slab, corrected to the named method on a cluster that is cut from it, and so isn't independent of that hybrid's. A relay comes back unchanged, so it can't change this energy. Any differences here only show which forms of the surface and the product each case's search found."], "members": [{"member": "HF", "note": "Its own record lists a doubt.", "r²SCAN+rVV10": -1.39, "CCSD(T) on a cluster": -1.28, "HSE06-D3(BJ)": -1.18, "rev-vdW-DF2": -1.28, "RPBE": -1.12, "ωB97M-V on a cluster": -1.29}, {"member": "H₂O", "note": "Its own record lists a doubt.", "r²SCAN+rVV10": -1.39, "CCSD(T) on a cluster": -1.28, "HSE06-D3(BJ)": -1.18, "rev-vdW-DF2": -1.27, "RPBE": -1.12, "ωB97M-V on a cluster": -1.29}, {"member": "none", "note": "Its own record lists a doubt.", "r²SCAN+rVV10": -1.39, "CCSD(T) on a cluster": -1.27, "HSE06-D3(BJ)": -1.18, "rev-vdW-DF2": -1.28, "RPBE": -1.12, "ωB97M-V on a cluster": -1.29}], "agreement": {"margin": 0.03, "all methods but CCSD(T) on a cluster and RPBE and ωB97M-V on a cluster": {"on_each_member's_sign": {"agree": 3, "disagree": 0}, "on_each_pair's_order": {"agree": 0, "disagree": 0, "too_close_to_tell": 3}}, "all methods": {"on_each_member's_sign": {"agree": 3, "disagree": 0}, "on_each_pair's_order": {"agree": 0, "disagree": 0, "too_close_to_tell": 3}}, "HSE06-D3(BJ) against r²SCAN+rVV10": {"on_each_member's_sign": {"agree": 3, "disagree": 0}, "on_each_pair's_order": {"agree": 0, "disagree": 0, "too_close_to_tell": 3}, "mean_difference": 0.21, "mean_absolute_difference_as_percent_of_the_mean_size": 15.1, "mean_absolute_difference_in_changes_between_members_as_percent_of_their_mean_size": null}, "rev-vdW-DF2 against r²SCAN+rVV10": {"on_each_member's_sign": {"agree": 3, "disagree": 0}, "on_each_pair's_order": {"agree": 0, "disagree": 0, "too_close_to_tell": 3}, "mean_difference": 0.113, "mean_absolute_difference_as_percent_of_the_mean_size": 8.2, "mean_absolute_difference_in_changes_between_members_as_percent_of_their_mean_size": null}, "CCSD(T) on a cluster against r²SCAN+rVV10": {"on_each_member's_sign": {"agree": 3, "disagree": 0}, "on_each_pair's_order": {"agree": 0, "disagree": 0, "too_close_to_tell": 3}, "mean_difference": 0.113, "mean_absolute_difference_as_percent_of_the_mean_size": 8.2, "mean_absolute_difference_in_changes_between_members_as_percent_of_their_mean_size": null}, "RPBE against r²SCAN+rVV10": {"on_each_member's_sign": {"agree": 3, "disagree": 0}, "on_each_pair's_order": {"agree": 0, "disagree": 0, "too_close_to_tell": 3}, "mean_difference": 0.27, "mean_absolute_difference_as_percent_of_the_mean_size": 19.4, "mean_absolute_difference_in_changes_between_members_as_percent_of_their_mean_size": null}, "ωB97M-V on a cluster against r²SCAN+rVV10": {"on_each_member's_sign": {"agree": 3, "disagree": 0}, "on_each_pair's_order": {"agree": 0, "disagree": 0, "too_close_to_tell": 3}, "mean_difference": 0.1, "mean_absolute_difference_as_percent_of_the_mean_size": 7.2, "mean_absolute_difference_in_changes_between_members_as_percent_of_their_mean_size": null}}}]}